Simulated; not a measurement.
{"step": "MoO2Br2* → MoO2Br* + Br*", "covered_by": "O*, 16 in the cell, or 11.8 a nm²", "face": "Mo₃Si(110)", "about": "Part of a network of reactions for the thermal atomic layer deposition of Mo3Si on itself. The slab was cut from the crystal at rev-vdW-DF2's lattice (a = 4.891 Å), and is 6.7 Å thick, with its lowest 44% of atoms held and Si outermost. In rev-vdW-DF2 it had the lowest surface energy of 15 endings of 5 low-index faces that aren't polar, each in its smallest cell, at chemical potentials midway between those of the film's equilibria with its two neighbouring solids. In rev-vdW-DF2's tests of this slab with Cl, CO and an adatom, a finer k-mesh than the energies' moved an energy of adsorption by up to 0.008 eV (0.5%), a wider cell (where the site was the same) by 0.005 eV (0.3%), and more held layers by 0.05 eV (3.1%), where the percentages are of those energies' mean size.", "method": "Plane-wave PAW DFT in our DFT code. rev-vdW-DF2 made the structures and vibrations, from starts that learned potentials proposed, and r²SCAN+rVV10, optB88-vdW and RPBE are single points on those structures. optB88-vdW is close kin to rev-vdW-DF2, so their agreement shows little. RPBE has no dispersion, so it binds large fragments too weakly, to the slab and to each other. A star marks what is adsorbed. Energies are electronic, with no zero-point energy unless they say so. PET-MAD ran with D3 dispersion. The slab is Mo48Si24, with its lowest 32 atoms held, in a cell of 1.35 nm² by 22.5 Å, with a dipole correction. Its k-mesh is 2×2 shifted for structures and 3×3 shifted for energies, which are extrapolated from a Gaussian smearing of 0.2 eV. Each energy had a search for lower electronic states. rev-vdW-DF2's also tested for a magnet, and the other methods have spin only where it found one. In a bond or a structure the slab's atoms are marked (s) and the layer's (l), and z is from the slab's highest atom under the layer alone. Atoms count as bonded within 1.22 times the sum of their covalent radii plus 0.1 Å, and hollows of different stacking aren't told apart. Wavenumbers are with the slab held still, so by the reduced mass the stretch of a bond to one of its atoms is too low, by up to about half where that atom is much the lighter. The layer is held still too, so the stretch of a heavy atom's bond to one of its light atoms can be several times too low. The layer's copies are spectators, and whatever the equation names is added to them. Every structure has that same count, which stay whole on the slab but are arranged anew, and its energy is taken against the layer alone, as its own search arranged it, which needn't be the lowest way. What is added can squeeze the spectators into the rest of a small cell, which can cost more than on a wide face at this coverage. Only a metal atom that is added, bare or in a complex, may bond to spectators, and not if one of its ligands is their like. Any other bond to one counts as another species, and so as another step. Whether such a layer would form, or last at a process's temperature, isn't tested here. Each reactant and product is at its lowest found, in a cell of its own with the whole layer. But MoO2Br2* was sought by landing the free molecule, so a lower form may lie behind a barrier. A path may pass through such a form, and the values still count from the given one.", "the_layer_alone_in_rev-vdW-DF2": {"copies_by_their_bonds": {"O to 2 Mo and 1 Si": 14, "O to 2 Si": 2}, "it_rebuilds_the_face": "It moves atoms of the slab by up to about 1.1 Å."}, "search": "The learned potential PET-MAD began 18 scans and 40 guesses with the bonds half made, tried tops in 64 further arrangements of the spectators, and refined the lowest. DFT tried 1 of its lowest paths, and a lower one may exist. Moves between sites, of the spectators too, are taken to be faster than the step.", "known_errors": ["Against 15 barriers of small molecules on Ru, Rh, Ir and NiAl, derived from measurements (three are those of functionals that match molecular beams, one of them RPBE), the mean absolute error was 0.41 eV (46% of the mean size) in rev-vdW-DF2, 0.50 (55%) in r²SCAN+rVV10, 0.35 (39%) in optB88-vdW and 0.16 (18%) in RPBE. On average rev-vdW-DF2 put the 7 from the gas 0.56 eV (77%) too low, the 5 splittings on the surface 0.29 eV (31%) too low and the 3 recombinations 0.28 eV (22%) too high. In rev-vdW-DF2, 29 differences between them of over 0.2 eV (0.87 on average) were 58% off, and 86% had the right sign. So rev-vdW-DF2 missed our pass mark (0.2 eV and 25%, with differences under 50% off and 85% right in sign). RPBE met it. Trends between faces are barely tested. No measured case had a halogen, a precursor or a large ligand, or was on Mo or a silicide.", "In all 26 whole reactions that were checked against tabulated enthalpies (of metal halides, carbonyls and RuO₄), all four methods put the way from the gaseous precursor to the film too far uphill, by a mean 1.6 to 1.9 eV a molecule (47% to 57% of the mean size). Their spread doesn't show this error, and how it's shared among the steps is unknown.", "That check is of clean faces. Among spectators only two values were checked, water's binding among O on Ru and CO's barrier to burning among O on Rh (with 0.44 of a layer, against the measured 0.5), and the mean absolute error was 0.18 eV (20% of the mean size) in rev-vdW-DF2, 0.33 (37%) in r²SCAN+rVV10, 0.18 (21%) in optB88-vdW and 0.27 (30%) in RPBE. These are too few for a pass.", "A lower arrangement may exist. A fragment that is no step's reactant has seldom had such a start.", "Of 161 random states and tops on covered faces, a search twice as long from another seed found one lower by over 0.1 eV for 29 (18%), by 1.12 eV at most, and only a higher one for 25. It found one for 1 of the 2 that had none.", "In 14 random cases with no spin in the narrower cells, VASP's r²SCAN+rVV10 gave the saddles' heights over their two ends within 0.008 eV of this program's on average (1.0% of their mean size), and 0.04 eV at worst."], "outcome": "The top is a saddle that was converged on DFT's forces, with a negative curvature along its mode. DFT relaxations from its two sides gave the structures before and after it. Those could stop at 0.05 eV/Å, so either may be a shelf and no true minimum.", "top_above_the_reactants_eV": {"covered": {"rev-vdW-DF2": 0.35, "r²SCAN+rVV10": 0.43, "optB88-vdW": 0.29, "RPBE": 0.37, "range": "0.14 eV, 39% of their mean size (0.14 eV without RPBE)"}, "clean": {"rev-vdW-DF2": 0.5, "r²SCAN+rVV10": 0.57, "optB88-vdW": 0.48, "RPBE": 0.26}}, "top_above_the_free_molecule_eV": {"covered": {"r²SCAN+rVV10": -2.43, "optB88-vdW": -2.01, "RPBE": 0.49, "signs": "differ, but only by RPBE's"}, "clean": {"rev-vdW-DF2": -2.88, "r²SCAN+rVV10": -3.05, "optB88-vdW": -2.86, "RPBE": -1.06}}, "top_above_the_products_eV": {"covered": {"rev-vdW-DF2": 0.82, "r²SCAN+rVV10": 1.02, "optB88-vdW": 0.71, "RPBE": 1.0, "range": "0.31 eV, 35% of their mean size (0.31 eV without RPBE)"}, "clean": {"rev-vdW-DF2": 0.45, "r²SCAN+rVV10": 0.49, "optB88-vdW": 0.42, "RPBE": 0.53}}, "reaction_energy_eV": {"covered": {"rev-vdW-DF2": -0.46, "r²SCAN+rVV10": -0.59, "optB88-vdW": -0.43, "RPBE": -0.63, "range": "0.20 eV, 38% of their mean size (0.16 eV without RPBE)", "signs": "agree"}, "clean": {"rev-vdW-DF2": 0.05, "r²SCAN+rVV10": 0.08, "optB88-vdW": 0.06, "RPBE": -0.27}}, "rise_of_the_top_from_the_clean_face_eV": {"r²SCAN+rVV10": 0.62, "optB88-vdW": 0.85, "RPBE": 1.55, "signs": "agree"}, "rates": {"about": "By transition-state theory, at kT/h over the highest in free energy of the top and the two sides, with no tunnelling, diffusion or count of equivalent paths. Where two fragments meet, a constant is per site, and is to be multiplied by both coverages. The adsorbate's atoms vibrate harmonically on a rigid slab, with imaginary modes and those under 50 cm⁻¹ raised to that, which understates the entropy of what is loosely bound. They leave out the layer's own vibrations and the entropy of its arrangements.", "°C": [200, 300, 400], "forward": {"rev-vdW-DF2_zero_point_change_to_the_top_eV": -0.01, "rev-vdW-DF2_prefactor_over_the_top_at_300_°C_per_s": "2.9e+12", "log10_rate_constant_per_s": {"rev-vdW-DF2": [8.8, 9.5, 9.9], "r²SCAN+rVV10": [8.0, 8.8, 9.3], "optB88-vdW": [9.5, 10.0, 10.4], "RPBE": [8.6, 9.3, 9.8], "range": [1.5, 1.2, 1.1], "range_without_RPBE": [1.5, 1.2, 1.1]}}, "backward": {"rev-vdW-DF2_zero_point_change_to_the_top_eV": -0.01, "rev-vdW-DF2_prefactor_over_the_top_at_300_°C_per_s": "1.5e+12", "log10_rate_constant_per_s": {"rev-vdW-DF2": [3.6, 5.1, 6.2], "r²SCAN+rVV10": [1.4, 3.3, 4.6], "optB88-vdW": [4.7, 6.0, 6.9], "RPBE": [1.6, 3.5, 4.8], "range": [3.3, 2.7, 2.3], "range_without_RPBE": [3.3, 2.7, 2.3]}}, "from_the_gas": {"about": "Of an ideal gas that is trapped at every collision, and then either leaves or takes this step, on 15 sites a nm². It assumes a free way to where the path begins, which may be a ready hole in the layer, so the real chance may be orders of magnitude lower.", "collisions_per_site_and_s_at_10_Pa": [4800.0, 4300.0, 4000.0], "log10_chance_per_collision_if_the_way_in_is_free": {"rev-vdW-DF2": [0.0, 0.0, 0.0], "r²SCAN+rVV10": [0.0, 0.0, 0.0], "optB88-vdW": [0.0, 0.0, 0.0], "RPBE": [-12.3, -11.2, -10.4], "range": [12.3, 11.2, 10.4], "range_without_RPBE": [0.0, 0.0, 0.0]}}}, "in_rev-vdW-DF2": {"apart": {"MoO2Br2*": "Mo to 2 Mo and 2 Si; Br to 1 Mo; O to 1 Si; O to 1 Mo and 1 Si", "MoO2Br*": "Mo to 3 Mo and 3 Si; O to 1 Mo and 1 Si; O to 1 Si", "Br*": "Br to 1 Si"}, "along_the_path": {"before": {"eV_against_the_top_on_the_structures_mesh": -0.35, "parting_Mo1–Br3_Å": 2.56, "bonded": "Mo to 2 Mo and 2 Si; Br to 1 Mo; O to 1 Si; O to 1 Mo and 1 Si"}, "top": {"eV_against_the_top_on_the_structures_mesh": 0.0, "parting_Mo1–Br3_Å": 2.89, "bonded": "Mo to 2 Mo and 2 Si; Br to 1 Mo and 1 Si; O to 1 Si; O to 1 Mo and 1 Si"}, "after": {"eV_against_the_top_on_the_structures_mesh": -0.42, "parting_Mo1–Br3_Å": 4.52, "bonded": "Mo to 2 Mo and 2 Si; Br to 1 Si; O to 1 Si; O to 1 Mo and 1 Si"}}, "at_the_top": {"bonds_to_the_slab_Å": {"Mo1–Si(s)": [2.43, 2.72], "Mo1–Mo(s)": [2.75, 3.05], "Br3–Si(s)": [2.65], "Br3–Mo(s)": [3.14], "O4–Si(s)": [1.67], "O5–Si(s)": [1.69], "O5–Mo(s)": [2.18]}, "own_bonds_Å": {"Mo1–Br2": 2.43, "Mo1–Br3": 2.89, "Mo1–O4": 1.89, "Mo1–O5": 2.05}, "bader_charge_e": -1.97, "bader_charges_e": {"Mo1": 1.36, "Br2": -0.35, "Br3": -0.43, "O4": -1.22, "O5": -1.33}, "work_function_eV": {"the_layer_alone": 5.89, "with_it": 5.79}, "wavenumbers_cm-1": "19 46 66 81 116 125 157 201 265 290 311 412 610 631 649", "to_the_nearest_spectators_Å": ["O5–O(l) 2.70", "O5–O(l) 2.74", "O4–O(l) 2.88"], "structure_Å": "Mo1 0.00 0.00 1.21; Br2 1.91 0.28 2.67; Br3 -0.57 2.79 1.69; O4 -1.84 -0.18 1.61; O5 0.40 -1.96 0.77; Mo(s) -0.22 -1.30 -1.21; Mo(s) -1.13 1.58 -1.15; Si(s) -2.46 -0.19 0.06; Si(s) 1.28 0.87 -0.67; Si(s) -2.33 3.56 -0.14; Si(s) 0.17 -3.52 0.14; O(l) -1.00 -4.25 1.09; O(l) 1.63 -4.25 -0.10; O(l) -4.09 -0.17 -0.19"}}, "notes": ["In RPBE the reactant lies above the free molecule at this structure, so barriers and rates from that state mean little there."], "doubts": ["The barrier to getting through the layer from the gas has no estimate here, and may be what limits this step.", "Some of these results are doubtful; see the notes after them."], "notes_on_the_results": {"doubts": ["MoO2Br2*, with the layer, moves an atom of the slab by about 1.35 Å, so it doesn't simply lie on the face as that was cut.", "On PET-MAD 17 of 112 starts of MoO2Br2* on the clean face broke up, so it may split as it lands. Its state is only the lowest that stayed whole.", "Br*, with the layer, moves an atom of the slab by about 1.1 Å, so it doesn't simply lie on the face as that was cut.", "On a rigid slab the saddle has no imaginary mode, so its lowest one is left out of the rates.", "The top, with the layer, moves an atom of the slab by about 1.35 Å, so it doesn't simply lie on the face as that was cut."]}, "run_times": ["a search for a fragment's layers with the learned potential PET-MAD (104 atoms): 3,660 s on 16 vCPUs (AMD EPYC).", "anneals by molecular dynamics, and relaxations with a learned potential, and not DFT (88 atoms): 90 s on one shared H100.", "relaxations with a learned potential, and not DFT (88 atoms): 2 s on one shared H100.", "rev-vdW-DF2 relaxation of a slab in our DFT code, 5 runs (88 atoms): 62 to 128 s each on 16 vCPUs (AMD EPYC, Intel Xeon).", "rev-vdW-DF2 single point on a slab in our DFT code, with a search for lower electronic states, 3 runs (88 to 93 atoms): 33 to 609 s each on 16 vCPUs (AMD EPYC, Intel Xeon).", "a search for a fragment's poses with the learned potential PET-MAD (77 atoms): 1,383 s on 16 vCPUs (AMD EPYC).", "a search for a step's saddles with the learned potential PET-MAD, 2 runs (77 to 93 atoms): 792 to 2,647 s each on 16 vCPUs (AMD EPYC, Intel Xeon).", "a search for a fragment's poses among spectators with the learned potential PET-MAD (93 atoms): 1,317 s on 16 vCPUs (AMD EPYC).", "rev-vdW-DF2 search for a saddle and its ends in our DFT code, with the learned potential PET-MAD choosing the steps (93 atoms): 739 s on 16 vCPUs (AMD EPYC).", "r²SCAN+rVV10 single point on a slab in our DFT code, with a search for lower electronic states, 2 runs (88 to 93 atoms): 220 to 229 s each on 16 vCPUs (AMD EPYC).", "optB88-vdW single point on a slab in our DFT code, with a search for lower electronic states, 2 runs (88 to 93 atoms): 63 to 129 s each on 16 vCPUs (AMD EPYC, Intel Xeon).", "RPBE single point on a slab in our DFT code, with a search for lower electronic states, 2 runs (88 to 93 atoms): 47 to 64 s each on 16 vCPUs (AMD EPYC).", "rev-vdW-DF2 force constants of an adsorbate by finite differences in our DFT code (93 atoms): 578 s on 16 vCPUs (Intel Xeon)."]}